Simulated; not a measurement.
{"formula": "Y2Rh2Pd", "space_group": "P4/mbm", "property": "plasma frequency and Fermi velocity", "method": {"name": "r²SCAN", "program": "The DFT code and BoltzTraP2 26.3.1", "known_error": "In our tests on 28 metals, its plasma frequencies missed the measured ones by 13% in the median and were mostly too high, most of all in the magnets Fe and FeSn, at 1.7 and 2.6 times the measured."}, "notes": ["BoltzTraP2 interpolated the bands from 672 irreducible k-points. The sums over the Fermi surface are at 300 K, without spin–orbit coupling. The plasma frequency is Drude's, unscreened. All electrons are taken to have one mean free path λ, which isn't calculated. Correlations that make electrons heavier are left out."], "values": {"plasma_frequency_eV": 2.92, "rms_fermi_velocity_1e5_m_per_s": 4.26, "resistivity_times_mean_free_path_1e-16_ohm_m2": 28.4, "lowest_plasma_frequency_eV": 2.61, "highest_plasma_frequency_eV": 3.46, "resistivity_times_mean_free_path_along_best_axis_1e-16_ohm_m2": 24.1, "resistivity_times_mean_free_path_along_worst_axis_1e-16_ohm_m2": 31.1}, "structure": {"cell": {"a": 7.157, "c": 3.832}, "sites": [["Y", "4g", 0.177, 0.677, 0], ["Rh", "4h", 0.3694, 0.8694, 0.5], ["Pd", "2b", 0, 0, 0.5]], "relaxed_in": "r²SCAN", "starting_structure": "a calculated one from the Alexandria database"}, "ground_state": {"method": "r²SCAN", "program": "dft", "energy_above_hull_meV_per_atom": 74, "magnetic_order": "none"}, "notes_on_the_results": {"notes": ["The plasma frequency is 2.61 eV in the ab plane and 3.46 along c, with a root mean square of 2.92. On their own k-mesh, these sums have 0.35 states per eV and atom at the Fermi level.", "The resistivity times λ is 31.1 × 10⁻¹⁶ Ω m² in the ab plane and 24.1 along c, with a harmonic mean of 28.4."]}, "run_times": {"this_property": ["r²SCAN single point with band energies (10 atoms, 216 k-points, bands at 54 k-points): 29 s on 4 vCPUs (Intel Xeon).", "r²SCAN single point with band energies, 6 runs (10 atoms, 216 k-points): from 7 s (bands at 120 k-points) to 19 s (bands at 320 k-points) on 16 vCPUs (AMD EPYC), summing to 73 s.", "BoltzTraP2, band interpolation and Boltzmann transport, 4 runs (10 atoms): from 3 s (7 bands, 54 irreducible k-points) to 6 s (8 bands, 672 irreducible k-points) on 4 vCPUs (AMD EPYC), summing to 16 s.", "Together these used 22 vCPU-minutes."]}}